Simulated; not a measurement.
{"formula": "RbLu(NH2)4", "space_group": "C2/c", "property": "refractive index and optical absorption", "method": {"name": "r²SCAN by independent particles, moved to HSE06's gap, without excitons, local fields, phonons or spin–orbit coupling", "program": "dft", "known_error": "In our tests on 54 crystals with direct gaps over 1.2 eV, it missed the refractive index measured below the gap by 3% on average, while Abbe numbers were about a quarter too high, and absorption near the edge was often only half the measured."}, "notes": ["The onsets share the error of HSE06's gap. In our tests on 150 semiconductors to which it gave 1 to 4 eV, HSE06 missed the measured gap by 0.3 eV on average, and was up to about 1 eV too narrow in ionic ones.", "The remaining notes are on the crystal's structure and ground state.", "The gap in r²SCAN is typically 20 to 30% too narrow, by our tests."], "structure": {"cell": {"a": 7.188, "b": 17.034, "c": 5.752, "beta": 116.16}, "sites": [["Rb", "4e", 0, 0.1931, 0.25], ["Lu", "4e", 0, 0.4361, 0.25], ["N", "8f", 0.201, 0.458, 0.6919], ["N", "8f", 0.2036, 0.3421, 0.1875], ["H", "8f", 0.1467, 0.313, 0.0148], ["H", "8f", 0.1527, 0.0201, 0.2403], ["H", "8f", 0.1542, 0.1397, 0.7891], ["H", "8f", 0.2039, 0.4209, 0.8328]], "relaxed_in": "r²SCAN", "starting_structure": "a guess, made by putting other elements into another crystal's structure, and relaxing or resizing it with learned potentials"}, "values": {"refractive_index_at_long_wavelengths": 1.65, "electronic_permittivity": 2.74, "refractive_index_at_589_nm": 1.68, "refractive_index_at_589_nm_by_polarisation": {"at 43° from a": 1.66, "at 17° from c": 1.69, "along b": 1.7}, "birefringence_at_long_wavelengths": 0.026, "birefringence_at_589_nm": 0.034, "abbe_number": 33, "onset_of_direct_absorption_at_1_per_μm_eV": 4.07, "onset_above_band_gap_eV": 0.09, "onset_of_direct_absorption_at_10_per_μm_eV": 5.63, "direct_absorption_at_589_nm_per_μm": 0, "efficiency_of_an_ideal_solar_cell_0.5_μm_thick_by_direct_absorption_percent": 0.0}, "ground_state": {"method": "r²SCAN", "program": "dft", "energy_above_hull_meV_per_atom": 0, "magnetic_order": "none"}, "notes_on_the_results": {"notes": ["Every transition is moved up by 0.96 eV, which makes the least direct gap 3.99 eV, as in HSE06. The band gap in HSE06 is 3.97 eV, and without phonons nothing is absorbed between the two.", "The transition across r²SCAN's least direct gap, at Γ, is weak: its Kane energy 2|p|²/m is 0.72 eV, as a mean over polarisations. The first transition at that point whose mean Kane energy is 1 eV or more lies 0.09 eV higher.", "Some polarisation reaches 1 per μm at 4.01 eV, and at 4.44 eV all of them do, a spread of 0.44 eV. The first polarisation lies at 11° from c and the last at 14° from a, 89° apart.", "Up to 11 eV, the mean ε₂, smoothed by 0.1 eV, has a peak of 2.0 at 7.3 eV."]}, "run_times": {"this_property": ["HSE06 single point with band energies (28 atoms, 20 k-points, bands at 5 k-points): 24 s on 16 vCPUs (Intel Xeon).", "r²SCAN single point with independent-particle optics (28 atoms, 60 k-points, 146 bands, k·p interpolation between the k-points): 2.5 min on 4 vCPUs (Intel Xeon).", "r²SCAN single point with independent-particle optics (28 atoms, 60 k-points, 1 k-point for the optics, 52 empty bands): 10 s on 16 vCPUs (Intel Xeon).", "Together these used 19 vCPU-minutes."]}}